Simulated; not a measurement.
{"formula": "Tl2Cu2PuSe4", "space_group": "C2/m", "property": "electric field gradients and quadrupole couplings", "method": {"name": "r²SCAN+rVV10", "program": "dft", "known_error": "In our tests on 74 crystals, none a known magnet or with a U, 83 quadrupole couplings lay typically 10% from the measured ones, but small ones can be far off, and in four salts with nearly degenerate d orbitals Fe's Mössbauer splittings were mostly 1.6 to 3 times too large."}, "notes": ["Spin–orbit coupling is left out, which can move the gradients at and beside Tl and Pu. In our tests it moved some heavy elements' by next to nothing, and Bi's in Bi₂Se₃ by over half.", "The gradients are those of the magnetic state, whose order, uneven filling of the orbitals or slight distortion can give a site a gradient or an asymmetry that the structure's symmetry forbids.", "The remaining notes are on the crystal's structure and ground state.", "A partly filled 5f shell has several states in r²SCAN, and a calculation can end in one that is up to 0.1 eV per atom above the lowest, with another gap and another ranking of the magnetic orders.", "r²SCAN puts the filled 5f levels of plutonium too high and the empty ones too low, which can close a gap.", "r²SCAN+rVV10 can give a metal moments that are too large, or that the real one lacks, and can choose the wrong order."], "caution": "Some of these results are doubtful; see the notes after them.", "values": {"sites": null}, "structure": {"cell": {"a": 14.594, "b": 4.007, "c": 7.919, "beta": 108.89}, "sites": [["Tl", "4i", 0.1371, 0, 0.5618], ["Cu", "4i", 0.3163, 0, 0.0085], ["Pu", "2a", 0, 0, 0], ["Se", "4i", 0.2019, 0, 0.1829], ["Se", "4i", 0.4757, 0, 0.2371]], "relaxed_in": "r²SCAN+rVV10", "starting_structure": "a calculated one from the Alexandria database"}, "ground_state": {"method": "r²SCAN+rVV10", "program": "dft", "energy_above_hull_meV_per_atom": 0, "magnetic_order": "antiferromagnetic", "kind_of_order_is_decided_in_this_method": false}, "notes_on_the_results": {"notes": ["The gradients are for atoms at rest. Vzz is the tensor's principal value of largest size, in 10²¹ V/m², and η its asymmetry. C_Q is the size of eQVzz/h, for ⁶³Cu, which has spin 3/2 and Q = −220 mb (Stone, IAEA, INDC(NDS)-0833, 2021). A site's number counts its element's sites in the structure's order. None is given as a value, since a gradient at Cu didn't settle.", "The gradient at Cu didn't settle, since its Vzz of about −0.90 changes by 0.35 on a coarser mesh of k-points.", "Vzz at other sites: Tl −2.40, Pu +5.33, Se1 −8.00, Se2 +8.13. Vzz at Pu is unsure, since the f shell may be partly filled, and this calculation can't be relied on for which of its orbitals are filled.", "At another element's site that isn't called unsure, a coarser mesh of k-points may change the gradient by up to a quarter, or by 0.04 × 10²¹ V/m² where it is small.", "The remaining notes are on the crystal's structure and ground state.", "The ground state's moments on plutonium are the spins alone, without the orbital moments that spin–orbit coupling brings. The real moments on plutonium, and their order, may be quite different, or they may vanish.", "The magnetic order is undecided, since the lowest states are too close to rank with confidence."]}, "run_times": {"this_property": ["r²SCAN+rVV10 single point with electric field gradients, 2 runs (18 atoms, spin-polarised): 5.6 min (216 k-points) and 7.0 min (432 k-points) on 16 vCPUs."]}}